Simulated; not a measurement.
{"formula": "Ba2Au6ZnAl", "space_group": "R-3m", "property": "relaxed structure and formation energy", "method": {"name": "r²SCAN", "program": "dft", "known_error": "On alloys and other crystals with few anions or none in our tests, it missed measured formation enthalpies by 0.05 eV per atom and volumes by 1.5% on average. Its competing phases and elements may have used any of our builds. Put on one zero, their energies agreed within 0.13 meV per atom in nine of ten, but about one magnetic run in fifty ended in another state."}, "notes": ["A learned potential took the relaxation's first steps, and DFT finished it. No distortion of lower symmetry was looked for, except any that an order of spins or orbitals brings, so the crystal may be unstable against one.", "The values with spin–orbit coupling rest on a further run, with no atom moved. All the others leave it out.", "The hull is built from a list of measured and predicted phases of these elements, in the same method. Most of those were relaxed by a learned potential and then loosely by DFT, which in a few left the potential's cell as it was.", "In our tests the cohesive energies of 22 transition metals missed by 0.4 eV per atom on average, and a compound carries its elements' errors in proportion.", "The states at the Fermi level are averaged over about 0.1 eV.", "The formation energy is relative to bcc Ba, fcc Au, hcp Zn and fcc Al.", "Our list of phases has no other structure of this formula, so none was compared."], "structure": {"cell": {"a": 6.86, "c": 17.914}, "sites": [["Ba", "6c", 0, 0, 0.2821], ["Au", "18h", 0.1399, 0.8601, 0.1105], ["Zn", "3a", 0, 0, 0], ["Al", "3b", 0, 0, 0.5]], "relaxed_in": "r²SCAN", "before_relaxation": {"source": "a calculated one from the Alexandria database", "space_group": "R-3m", "cell": {"a": 6.915, "c": 18.211}, "sites": [["Ba", "6c", 0, 0, 0.2814], ["Au", "18h", 0.1408, 0.8592, 0.1099], ["Zn", "3a", 0, 0, 0], ["Al", "3b", 0, 0, 0.5]]}}, "values": {"formation_energy_eV_per_atom": -0.615, "energy_above_hull_meV_per_atom": 53, "cohesive_energy_eV_per_atom": 3.58, "band_gap_eV": 0.0, "states_at_fermi_level_per_eV_per_atom": 0.4, "unenhanced_sommerfeld_coefficient_mJ_per_K2_per_mol_of_atoms": 0.94, "density_g_per_cm3": 10.57, "volume_Å3_per_atom": 24.34, "magnetic_order": "none", "formation_energy_with_spin_orbit_eV_per_atom": -0.61, "band_gap_with_spin_orbit_eV": 0.0, "states_at_fermi_level_with_spin_orbit_per_eV_per_atom": 0.42, "dimensions_of_bonding": 3, "is_polar": false, "nearest_neighbours_Å": {"Au–Al": 2.51, "Au–Zn": 2.59, "Ba–Au": 3.49}, "neighbours": {"Ba": "12 Au (3 at 3.49, 6 at 3.60 and 3 at 3.70 Å), 1 Al at 3.90 Å, 3 Zn at 4.07 Å and 3 Ba at 4.37 Å", "Au": "1 Al at 2.51 Å, 1 Zn at 2.59 Å, 4 Au (2 at 2.88 and 2 at 3.05 Å) and 4 Ba (1 at 3.49, 2 at 3.60 and 1 at 3.70 Å)", "Zn": "6 Au at 2.59 Å", "Al": "6 Au at 2.51 Å and 2 Ba at 3.90 Å"}, "lowest_mixture_of_other_formulas": [{"formula": "BaAu5Al2", "space_group": "Pnma", "share_of_atoms": 0.4, "formation_energy_eV_per_atom": -0.625, "structure_is_by_analogy": true}, {"formula": "BaAu2", "space_group": "P6/mmm", "share_of_atoms": 0.3, "formation_energy_eV_per_atom": -0.816, "structure_is_from": "the Materials Project"}, {"formula": "BaAu3Zn2", "space_group": "Cmcm", "share_of_atoms": 0.3, "formation_energy_eV_per_atom": -0.575, "structure_is_from": "OQMD"}], "energy_above_that_mixture_meV_per_atom": 53}, "notes_on_the_results": {"notes": ["No lower state came from starting with parallel spins."]}, "run_times": {"relaxation_and_ground_state": ["The learned potential PET-MAD, first guess at the structure, which DFT may not use (10 atoms): 13 s on 4 vCPUs (Intel Xeon).", "r²SCAN single point, 5 runs (10 atoms): from 10 s (5×5×5 k-mesh, light settings) to 20 s (7×7×7 k-mesh) on 4 vCPUs (AMD EPYC), summing to 72 s.", "r²SCAN relaxation (10 atoms, 196 k-points, 5 steps): 11 s on 16 vCPUs (AMD EPYC).", "r²SCAN single point with band energies (10 atoms, 6×6×6 k-mesh, bands at 111 k-points): 13 s on 16 vCPUs (AMD EPYC).", "r²SCAN single point with density of states (10 atoms, 108 k-points, 864-point k-mesh for the density of states): 12 s on 16 vCPUs (AMD EPYC).", "r²SCAN+SOC single point with density of states (10 atoms, 108 k-points, 864-point k-mesh for the density of states): 28 s on 16 vCPUs (AMD EPYC).", "Together these used 23 vCPU-minutes."]}}